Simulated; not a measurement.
{"formula": "VNi12Cu3", "space_group": "P4/mmm", "property": "Bader charges", "method": {"name": "r²SCAN, with Bader's analysis of the density", "program": "our DFT code", "known_error": "In our tests on over 100 crystals, our DFT code's and VASP's mean charges of an element differed by 0.01 e in the median, and by about 0.3 e at most, in perchlorates, where our DFT code's match a calculation with all the electrons."}, "notes": ["Sites are numbered by element in the order of the structure's list, and are given only where an element's atoms differ by 0.05 e or more.", "A Bader charge is not an oxidation state: in a salt it's usually smaller, and in an alloy it also counts how the atoms share the space.", "Our own script averages the atoms' charges, and gives any maximum of the density on a bond between two like atoms of a non-metal or metalloid to those atoms.", "Electrons between the atoms, as in an electride, count as an atom's unless the density has a maximum there.", "The remaining notes are on the crystal's structure and ground state.", "r²SCAN can give a metal moments that are too large, or that the real one lacks, and can choose the wrong order."], "caution": "The crystal's structure or ground state is in some doubt; see the notes after the results.", "values": {"mean_charges_e": {"V": 1.17, "Ni": -0.11, "Cu": 0.04}, "charges_of_unlike_sites_e": {"Ni1": -0.36, "Ni2": -0.03, "Ni3": -0.01, "Ni4": -0.21, "Ni5": -0.01}, "mean_basin_volumes_Å3": {"V": 8.9, "Ni": 10.9, "Cu": 10.5}}, "structure": {"cell": {"a": 3.503, "c": 13.991}, "sites": [["V", "1a", 0, 0, 0], ["Ni", "1c", 0.5, 0.5, 0], ["Ni", "1d", 0.5, 0.5, 0.5], ["Ni", "2h", 0.5, 0.5, 0.2501], ["Ni", "4i", 0, 0.5, 0.1238], ["Ni", "4i", 0, 0.5, 0.3751], ["Cu", "1b", 0, 0, 0.5], ["Cu", "2g", 0, 0, 0.251]], "relaxed_in": "r²SCAN", "starting_structure": "a calculated one from the Alexandria database"}, "ground_state": {"method": "r²SCAN", "program": "our DFT code", "energy_above_hull_meV_per_atom": 37, "magnetic_order": "ferromagnetic", "kind_of_order_is_decided_in_this_method": false}, "notes_on_the_results": {"notes": ["The remaining notes are on the crystal's structure and ground state.", "The magnetic order is undecided, since the lowest states are too close to rank with confidence."]}, "run_times": {"this_property": ["Our DFT code, r²SCAN single point with Bader charges (16 atoms, 1,568 k-points, spin-polarised): 3.9 min on 16 vCPUs (Intel Xeon)."]}}